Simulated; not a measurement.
{"formula": "SrTiSi2O7", "space_group": "Cmcm", "property": "Seebeck coefficient against doping and temperature", "of": {"carriers": "electrons"}, "method": {"name": "Boltzmann equation at a constant relaxation time, on HSE06's bands with spin–orbit coupling, as our own script fitted them to its levels and r²SCAN's", "program": "The DFT code and BoltzTraP2 26.3.1"}, "notes": ["BoltzTraP2 interpolated the bands from 174 k-points that symmetry leaves distinct, and misses further points near the edges by about 1 meV.", "Each mass is that of one parabolic band with as many electrons and the same conductivity or Seebeck coefficient.", "While one sign of carrier conducts, the coefficient depends on how the relaxation time changes with energy, and not on its length. The second set of values has scattering in proportion to the density of states, which in doped crystals missed measurements by more, nearly always falling short, and sometimes had the wrong sign.", "Doping only moves the Fermi level in the static crystal's bands, which is crude at 10²¹ per cm³. Phonon drag and polarons are left out, and whether the crystal can be so doped or so heated isn't calculated.", "The remaining notes are on the crystal's structure and ground state.", "In a wide-gap oxide of Ti, V, Nb, Ta, Mo or W, the gap in r²SCAN is typically 0 to 15% below the measured edge of absorption, by our tests."], "caution": "Some of these results are doubtful; see the notes after them.", "values": {"net_doping_per_cm3": [1e+18, 1e+19, 1e+20, 1e+21], "seebeck_coefficient_microvolt_per_K": {"300 K": [-722, -523, -327, -147], "600 K": [-785, -587, -388, -190], "900 K": [-803, -604, -406, -204]}, "seebeck_coefficient_with_scattering_by_density_of_states_microvolt_per_K": {"300 K": [-668, -470, -275, -111], "600 K": [-762, -563, -366, -177], "900 K": [-792, -594, -395, -197]}, "seebeck_coefficient_by_axis_microvolt_per_K": {"a": {"300 K": [-731, -533, -336, -155], "600 K": [-791, -593, -394, -195], "900 K": [-807, -608, -409, -207]}, "b": {"300 K": [-621, -423, -226, -44], "600 K": [-694, -496, -297, -99], "900 K": [-729, -530, -332, -130]}, "c": {"300 K": [-664, -465, -267, -69], "600 K": [-716, -518, -319, -116], "900 K": [-744, -545, -346, -143]}}, "conductivity_over_relaxation_time_1e18_per_ohm_m_s": {"300 K": [0.0071, 0.071, 0.7, 6.3], "600 K": [0.0056, 0.056, 0.55, 5.2], "900 K": [0.0045, 0.045, 0.45, 4.2]}, "conductivity_over_relaxation_time_by_axis_1e18_per_ohm_m_s": {"a": {"300 K": [0.018, 0.18, 1.8, 17], "600 K": [0.015, 0.15, 1.5, 15], "900 K": [0.013, 0.13, 1.3, 12]}, "b": {"300 K": [9.2e-05, 0.00091, 0.0082, 0.037], "600 K": [3.3e-05, 0.00033, 0.0031, 0.021], "900 K": [1.8e-05, 0.00018, 0.0017, 0.013]}, "c": {"300 K": [0.0028, 0.028, 0.27, 1.7], "600 K": [0.0013, 0.013, 0.12, 0.93], "900 K": [0.00076, 0.0076, 0.075, 0.6]}}, "fermi_level_above_the_conduction_band_bottom_eV": {"300 K": [-0.16, -0.1, -0.04, 0.04], "600 K": [-0.37, -0.25, -0.13, 0.0], "900 K": [-0.59, -0.42, -0.24, -0.04]}, "conductivity_mass_in_electron_masses": {"300 K": [4.0, 4.0, 4.0, 4.5], "600 K": [5.1, 5.1, 5.1, 5.5], "900 K": [6.3, 6.3, 6.3, 6.7]}, "seebeck_mass_in_electron_masses": {"300 K": [5.9, 5.9, 5.9, 6.0], "600 K": [4.8, 4.8, 4.7, 4.4], "900 K": [3.7, 3.7, 3.6, 3.3]}, "highest_power_factor_over_relaxation_time_1e10_W_per_m_K2_s": {"300 K": 14, "600 K": 19, "900 K": 17}, "doping_at_that_power_factor_per_cm3": {"300 K": 9e+20, "600 K": 1e+21, "900 K": 1e+21}, "seebeck_coefficient_at_that_power_factor_microvolt_per_K": {"300 K": -156, "600 K": -190, "900 K": -204}, "gap_of_these_bands_eV": 5.75}, "structure": {"cell": {"a": 5.352, "b": 14.462, "c": 7.083}, "sites": [["Sr", "4c", 0, 0.3011, 0.25], ["Ti", "4c", 0, 0.6085, 0.25], ["Si", "8f", 0, 0.1092, 0.5251], ["O", "4a", 0, 0, 0], ["O", "4c", 0, 0.4934, 0.25], ["O", "4c", 0, 0.8606, 0.25], ["O", "16h", 0.25, 0.154, 0.0622]], "relaxed_in": "r²SCAN", "starting_structure": "a calculated one from the Materials Project"}, "ground_state": {"method": "r²SCAN", "program": "dft", "energy_above_hull_meV_per_atom": 13, "magnetic_order": "none"}, "notes_on_the_results": {"notes": ["The bands are r²SCAN's, corrected by a fit to HSE06's own levels at 38 k-points. Near the edges the fit misses a point that is left out of it by about 2 meV, on average.", "The bands have a gap of 5.75 eV, against a gap of 4.25 eV in r²SCAN with spin–orbit coupling.", "Within 0.3 eV of their bottom, the conduction bands have minima at the zone-boundary point k = (0, 1, 0) (one valley) and at Γ (one valley, 0.07 eV higher). Here k is in the reciprocal axes of the conventional cell. Valleys with a barrier of under 15 meV between them count as one.", "The values without an axis are for grains of all orientations side by side. It can conduct under 5% as well along b as it does at best, so the coefficient there is of little use.", "The highest power factor is sought among the dopings of 10¹⁷ to 10²¹ per cm³ that give the coefficient the carriers' own sign, and leave the Fermi level within 0.5 eV of the gap. At 600 and 900 K it is still rising at one of those limits."], "on_the_method": {"known_error": "In our only tests with gaps over 1 eV in r²SCAN, on three oxides and TiCoSb, whose gaps reach 2.2 eV, it fell short of all 14 measured coefficients, typically by a third."}}, "run_times": {"this_property": ["r²SCAN+SOC single point with band energies, 6 runs (22 atoms, 48 k-points): from 16 s (bands at 4 k-points) to 44 s (bands at 48 k-points) on 16 vCPUs (AMD EPYC), summing to 3.2 min.", "Gaussian-process model of a hybrid's correction to the bands, 3 runs: 2 to 3 s each on 4 vCPUs (AMD EPYC), summing to 8 s.", "HSE06+SOC single point with band energies, 4 runs (22 atoms, 3×3×3 k-mesh, light settings): from 86 s (bands at 6 k-points) to 97 s (bands at 9 k-points) on 32 vCPUs (AMD EPYC), summing to 6.1 min.", "BoltzTraP2, band interpolation and Boltzmann transport (22 atoms, 16 bands, 174 irreducible k-points): 6 s on 4 vCPUs (AMD EPYC).", "BoltzTraP2, band interpolation and search for valleys (22 atoms, 16 bands, 174 irreducible k-points): 4 s on 4 vCPUs (AMD EPYC).", "Together these used 4.1 vCPU-hours."]}}